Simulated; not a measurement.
{"material": "amorphous As₄₉Se₅₁", "family": "selector and phase-change alloys", "design": {"base": "Se", "second": "As", "second_percent": 49, "third": null, "third_percent": 0, "fourth": null, "fourth_percent": 0}, "nominal_atomic_percent": {"As": 49.0, "Se": 51.0}, "method": "One cell of this glass, which learned potentials quenched from the melt and DFT then relaxed. One cell's values scatter about the glass's. The melts were cooled under a load, which was chosen to bring six trial glasses near their measured densities. So fast a quench leaves more disorder than a real glass has, and the composition may really crystallise or unmix. VASP then calculated the cells in r²SCAN+rVV10 at one k-point, without spin. A cell counts as relaxed if no force is over 0.15 eV/Å. A learned potential proposes how the ions follow a strain or a field, and directions in which it slides are pinned. That can leave one cell's modulus a fifth too high. The moduli are Voigt's averages, an upper bound. Neighbours are counted within 0.4 Å of the sum of their covalent radii but not across four-membered rings, and their means are over the atoms. The mean bond length averages each kind of bond's median. The formation energy is from the elements' crystals and molecules, whose runs had their own cutoff and k-meshes, with no correction. The electrons' responses are plain r²SCAN's. The spectrum is of independent electrons on a finer mesh, with the empty bands raised by HSE06's shift. Tauc's line is fitted where α is 100,000 to 400,000 per cm. The index is at 1550 nm, from that spectrum alone. The index leaves out the defects' absorption, below the Tauc gap or under 0.25 eV in r²SCAN. A nearly gapless cell's index can be a fifth from the others'.", "check_against_measurements": {"summary": "Against measurements on chalcogenide films and glasses, this method's mean error, and its root-mean-square error in a change, were: density 3% low and 4% (32 cases, and 1 with no value); Young's modulus 14% low and 20% (32 cases); index 7% high and 11% (18 cases); dielectric constant κ 4% high and 24% (8 cases, and 2 with no value); Tauc gap 22% low and 29% (27 cases). Over amorphous materials of all sorts, they were 1% high and 2% for 50 bond lengths, and 1% high and 13% for 53 coordination numbers. Between like materials the Tauc gap did no better than predicting no change. There were too few cases to judge dielectric constant κ. No formation energy or thermal conductivity was compared.", "properties": {"density": {"bar": "met", "least_change_taken_as_resolved": "10%"}, "Young's modulus": {"bar": "missed, with an error in a change of 20%, against a bar of 13% and 44% for predicting no change", "least_change_taken_as_resolved": "22%"}, "refractive index": {"bar": "missed, with an error in a change of 11%, against a bar of 3.5% and 22% for predicting no change", "least_change_taken_as_resolved": "13%"}, "mean bond length": {"bar": "missed, with an error in a change of 2.7% among films, against a bar of 2% and 22% for predicting no change", "least_change_taken_as_resolved": "4%"}, "mean coordination number": {"bar": "missed, with an error in a change of 13% (15% among films), against a bar of 10% and 69% for predicting no change", "least_change_taken_as_resolved": "17%"}}, "failed": {"Tauc gap, between like materials": "an error in a change of 29%, against a bar of 9% and 24% for predicting no change"}}, "atoms_in_the_cell": {"As": 48, "Se": 50}, "density_g_per_cm3": 4.404, "youngs_modulus_gpa": 13.675, "mean_coordination": 2.49, "mean_bond_length_angstrom": 2.436, "formation_energy_ev_per_atom": -0.027, "bulk_modulus_gpa": 13.224, "shear_modulus_gpa": 5.15, "failures": [], "structure_from_the_learned_potential": {"cubic_cell_side_angstrom": 14.19, "positions_angstrom": {"As": [[13.342, 11.79, 8.788], [5.268, 8.346, 3.139], [6.201, 3.911, 1.26], [9.801, 8.364, 6.527], [6.851, 6.264, 0.609], [6.078, 9.626, 8.91], [0.196, 7.562, 5.139], [2.933, 8.879, 0.169], [9.81, 2.269, 7.392], [8.797, 0.381, 4.087], [5.061, 0.92, 0.167], [11.946, 11.638, 2.017], [8.893, 9.805, 10.356], [2.876, 1.868, 13.696], [4.622, 11.577, 1.359], [9.456, 10.65, 13.643], [14.099, 5.735, 13.093], [11.686, 3.796, 2.041], [0.668, 5.478, 2.555], [10.954, 7.714, 8.637], [12.161, 8.34, 4.167], [2.046, 2.838, 8.332], [2.278, 13.362, 10.095], [13.099, 12.438, 5.044], [11.998, 13.217, 0.094], [0.204, 13.221, 7.055], [8.948, 14.181, 12.212], [4.642, 3.39, 5.194], [9.661, 3.864, 0.595], [3.043, 12.57, 12.38], [11.588, 11.396, 12.684], [0.017, 4.833, 9.784], [3.254, 0.835, 3.223], [12.353, 4.048, 12.772], [2.93, 11.11, 9.178], [4.19, 5.91, 12.262], [5.419, 1.866, 8.419], [1.259, 11.941, 2.656], [5.696, 12.751, 6.987], [4.013, 8.144, 11.12], [6.901, 11.412, 4.129], [12.476, 4.786, 7.989], [4.485, 5.754, 8.435], [8.739, 1.183, 9.346], [2.38, 2.435, 4.915], [11.044, 0.226, 6.804], [12.516, 6.152, 2.144], [4.053, 7.142, 5.037]], "Se": [[0.832, 10.074, 8.63], [13.615, 2.884, 11.094], [10.598, 6.711, 4.965], [2.787, 1.064, 6.836], [10.419, 9.845, 1.495], [9.776, 14.129, 0.266], [3.573, 11.594, 6.896], [11.672, 9.836, 6.109], [13.069, 2.688, 0.436], [6.884, 12.209, 1.833], [9.158, 12.212, 4.578], [2.846, 7.352, 9.178], [3.745, 2.658, 9.998], [2.386, 2.542, 1.748], [7.896, 1.565, 6.089], [13.115, 7.106, 7.687], [9.558, 8.626, 12.324], [12.693, 7.296, 0.065], [7.443, 9.067, 3.916], [10.362, 5.395, 8.968], [14.171, 12.978, 10.681], [14.18, 13.878, 3.37], [5.169, 9.735, 14.081], [5.487, 1.584, 3.752], [4.329, 5.195, 3.595], [1.347, 7.73, 2.95], [14.149, 5.16, 4.851], [5.595, 13.748, 9.195], [0.631, 10.752, 4.701], [9.246, 6.226, 0.578], [11.092, 0.95, 4.478], [1.683, 13.966, 13.785], [7.343, 11.006, 7.368], [3.415, 6.503, 0.261], [5.249, 13.604, 12.509], [5.774, 6.868, 6.696], [10.376, 12.56, 11.016], [13.167, 1.064, 7.461], [6.752, 10.756, 10.958], [10.09, 1.873, 11.224], [14.014, 10.844, 1.053], [8.203, 3.343, 2.429], [13.444, 6.724, 11.008], [2.676, 4.863, 7.076], [6.36, 2.706, 13.355], [2.017, 8.984, 12.147], [7.125, 2.9, 9.76], [7.725, 7.885, 9.3], [3.997, 10.37, 3.407], [6.589, 6.193, 12.418]]}}, "structure_relaxed_by_dft": {"cubic_cell_side_angstrom": 14.169, "positions_angstrom": {"As": [[13.289, 11.72, 8.848], [5.186, 8.369, 3.078], [6.231, 3.859, 1.398], [9.736, 8.314, 6.425], [6.796, 6.259, 0.642], [6.037, 9.629, 8.874], [0.215, 7.552, 5.169], [2.955, 8.805, 0.197], [9.782, 2.3, 7.339], [8.753, 0.384, 4.049], [4.994, 0.91, 0.173], [11.944, 11.619, 2.004], [8.881, 9.803, 10.29], [2.85, 1.927, 13.644], [4.571, 11.554, 1.298], [9.365, 10.592, 13.672], [14.101, 5.705, 13.102], [11.683, 3.916, 2.13], [0.755, 5.509, 2.563], [10.941, 7.688, 8.523], [12.236, 8.374, 4.139], [2.007, 2.875, 8.257], [2.201, 13.405, 10.014], [13.13, 12.428, 5.113], [11.908, 13.219, 0.104], [0.227, 13.179, 7.143], [8.924, 0.053, 12.167], [4.593, 3.399, 5.208], [9.661, 4.039, 0.671], [2.988, 12.605, 12.296], [11.49, 11.341, 12.72], [0.011, 4.714, 9.755], [3.331, 0.848, 3.175], [12.365, 4.002, 12.79], [2.937, 11.146, 9.132], [4.206, 5.749, 12.309], [5.417, 1.883, 8.438], [1.292, 11.941, 2.682], [5.682, 12.775, 6.936], [4.025, 8.004, 11.179], [6.901, 11.375, 4.066], [12.301, 4.597, 8.069], [4.543, 5.724, 8.306], [8.771, 1.213, 9.325], [2.35, 2.397, 4.866], [11.002, 0.238, 6.778], [12.589, 6.246, 2.149], [3.995, 7.163, 4.994]], "Se": [[0.861, 10.042, 8.665], [13.888, 2.877, 11.299], [10.585, 6.742, 4.784], [2.803, 1.056, 6.823], [10.433, 9.787, 1.513], [9.621, 14.031, 0.254], [3.549, 11.638, 6.83], [11.642, 9.777, 6.172], [13.01, 2.687, 0.549], [6.805, 12.284, 1.806], [9.176, 12.176, 4.426], [2.887, 7.235, 9.186], [3.71, 2.759, 9.931], [2.401, 2.585, 1.73], [7.849, 1.461, 6.108], [13.059, 6.897, 7.643], [9.539, 8.614, 12.262], [12.695, 7.339, 0.035], [7.438, 9.033, 3.695], [10.251, 5.394, 9.005], [14.121, 12.878, 10.748], [0.031, 13.877, 3.448], [5.195, 9.679, 14.08], [5.533, 1.614, 3.766], [4.356, 5.198, 3.575], [1.43, 7.761, 2.975], [14.167, 5.155, 4.841], [5.561, 13.718, 9.166], [0.617, 10.695, 4.674], [9.18, 6.392, 0.732], [11.032, 0.981, 4.445], [1.666, 13.987, 13.74], [7.289, 10.997, 7.286], [3.457, 6.422, 0.318], [5.19, 13.65, 12.426], [5.783, 6.927, 6.59], [10.27, 12.486, 11.017], [13.141, 1.052, 7.448], [6.754, 10.789, 10.9], [10.198, 1.865, 11.157], [14.05, 10.948, 0.985], [8.297, 3.437, 2.547], [13.434, 6.623, 11.001], [2.681, 4.908, 6.948], [6.405, 2.673, 13.447], [2.015, 8.827, 12.183], [7.108, 2.849, 9.867], [7.66, 7.876, 9.211], [3.971, 10.425, 3.401], [6.616, 6.078, 12.425]]}}, "run_times": ["melt and quench on a learned NEP in LAMMPS, and an anneal on PET-MAD-S 1.6, 6 runs (98 to 102 atoms): 690 to 1,155 s each on 4 vCPUs (AMD EPYC).", "r²SCAN+rVV10 relaxation in VASP, 6 runs (98 to 102 atoms): 439 to 1,670 s each on 16 vCPUs (AMD EPYC, Intel Xeon).", "r²SCAN response to a field in VASP, 4 runs (98 to 102 atoms): 1,328 to 3,467 s each on 16 vCPUs (AMD EPYC).", "r²SCAN+rVV10 force constants in VASP, 4 runs (98 to 102 atoms): 417 to 703 s each on 16 vCPUs (AMD EPYC, Intel Xeon).", "r²SCAN+rVV10 elastic constants in VASP, 6 runs (98 to 102 atoms): 652 to 1,310 s each on 16 vCPUs (AMD EPYC, Intel Xeon).", "HSE06 levels in VASP, 4 runs (98 to 102 atoms): 167 to 212 s each on 16 vCPUs (AMD EPYC, Intel Xeon).", "r²SCAN optical spectrum in VASP, 4 runs (98 to 102 atoms): 366 to 846 s each on 16 vCPUs (AMD EPYC, Intel Xeon)."]}